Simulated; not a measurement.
{"series": "Guests in place of Ir at the coincidence interface of IrAl(110) with Ta-terminated WC-type TaN(0001)", "what_changes": "the guest", "about": "These values are gathered from the members' own records, and the series may have further members that aren't given here. A pair of members is compared in the methods that have both. The methods disagree on it if two put it in opposite orders, each by more than any stated margin, and it's otherwise too close to tell if one is within that margin. Signs are counted likewise. A percentage is null where the mean size is within the margin. Agreement between methods doesn't show that they're right.", "quantities": [{"quantity": "segregation energy, in eV: the guest's lowest form at the interface less its lowest in the bulk, so negative where it's bound", "methods_and_checks": [{"for": ["Al in place of Ir", "Si in place of Ir", "P in place of Ir", "Cu in place of Ir"], "about": "r²SCAN relaxations, from a learned potential's search, with the other methods as single points on those structures, scaled to their own lattices. They're at 0 K, with one guest in a small periodic cell. A guest is kept to its named sort of site, in the bulk too, though it may prefer another. In our tests on 6 cases at interfaces, twice the area moved the lowest segregation energy by 0.04 eV on average (8% of the mean size, and at most 0.11 eV), and the change in the work of separation by 0.07 eV on average (8% of the mean size, and at most 0.18 eV). Harder searches on other potentials found a form over 0.05 eV lower, in the bulk or at the interface, in none of 20 random cases, and on the faces in 4 of 20. None of those tests had a compound wire or SiO2. Too few measurements could be compared to pass or fail our segregation energies at interfaces. Against the only one, a loosely measured enthalpy at Al's interface with Al₂O₃, r²SCAN bound the guest too weakly, by 57% of the measured size."}, {"for": ["S in place of Ir", "Cl in place of Ir"], "about": "r²SCAN relaxations, from a learned potential's search, with the other methods as single points on those structures, scaled to their own lattices. They're at 0 K, with one guest in a small periodic cell. A guest is kept to its named sort of site, in the bulk too, though it may prefer another. In our tests on 6 cases at interfaces, twice the area moved the lowest segregation energy by 0.04 eV on average (8% of the mean size, and at most 0.11 eV), and the change in the work of separation by 0.07 eV on average (8% of the mean size, and at most 0.18 eV). Harder searches on other potentials found a form over 0.05 eV lower, in the bulk or at the interface, in none of 20 random cases, and on the faces in 4 of 20. None of those tests had a compound wire or SiO2. The perfect crystal's energy, from which a segregation energy counts, is corrected to a cell of 432 sites, by r²SCAN's change there, in every method. Too few measurements could be compared to pass or fail our segregation energies at interfaces. Against the only one, a loosely measured enthalpy at Al's interface with Al₂O₃, r²SCAN bound the guest too weakly, by 57% of the measured size."}, {"for": ["Mn in place of Ir"], "about": "r²SCAN relaxations, from a learned potential's search, with the other methods as single points on those structures, scaled to their own lattices. They're at 0 K, with one guest in a small periodic cell. A guest is kept to its named sort of site, in the bulk too, though it may prefer another. In our tests on 6 cases at interfaces, twice the area moved the lowest segregation energy by 0.04 eV on average (8% of the mean size, and at most 0.11 eV), and the change in the work of separation by 0.07 eV on average (8% of the mean size, and at most 0.18 eV). Harder searches on other potentials found a form over 0.05 eV lower, in the bulk or at the interface, in none of 20 random cases, and on the faces in 4 of 20. None of those tests had a compound wire or SiO2. Too few measurements could be compared to pass or fail our segregation energies at interfaces. Against the only one, a loosely measured enthalpy at Al's interface with Al₂O₃, r²SCAN bound the guest too weakly, by 57% of the measured size."}], "members": [{"member": "Al in place of Ir", "r²SCAN": -0.6, "PBEsol": -0.58, "RPBE": -0.58}, {"member": "Si in place of Ir", "r²SCAN": -1.51, "PBEsol": -1.36, "RPBE": -1.31}, {"member": "P in place of Ir", "r²SCAN": -2.16, "PBEsol": -1.94, "RPBE": -1.88}, {"member": "S in place of Ir", "r²SCAN": -2.01, "PBEsol": -1.91, "RPBE": -1.7}, {"member": "Cl in place of Ir", "r²SCAN": -1.63, "PBEsol": -1.6, "RPBE": -1.42}, {"member": "Mn in place of Ir", "r²SCAN": 0.45, "RPBE": 0.58}, {"member": "Cu in place of Ir", "r²SCAN": 0.08, "PBEsol": 0.07, "RPBE": 0.04}], "agreement": {"margin": 0.05, "all methods": {"on_each_member's_sign": {"agree": 6, "disagree": 0, "too_close_to_tell": 1}, "on_each_pair's_order": {"agree": 20, "disagree": 0, "too_close_to_tell": 1}}, "RPBE against r²SCAN": {"on_each_member's_sign": {"agree": 6, "disagree": 0, "too_close_to_tell": 1}, "on_each_pair's_order": {"agree": 21, "disagree": 0}, "mean_difference": 0.159, "mean_absolute_difference_as_percent_of_the_mean_size": 14.1, "mean_absolute_difference_in_changes_between_members_as_percent_of_their_mean_size": 12.7}, "PBEsol against r²SCAN": {"on_each_member's_sign": {"agree": 6, "disagree": 0}, "on_each_pair's_order": {"agree": 14, "disagree": 0, "too_close_to_tell": 1}, "mean_difference": 0.085, "mean_absolute_difference_as_percent_of_the_mean_size": 6.6, "mean_absolute_difference_in_changes_between_members_as_percent_of_their_mean_size": 10.4}}}, {"quantity": "change in the ideal work of separation, in eV for each guest, when the interface is parted into two free faces, with the guest on the face of the wire", "methods_and_checks": [{"for": ["Al in place of Ir", "Si in place of Ir", "P in place of Ir", "S in place of Ir", "Cl in place of Ir", "Cu in place of Ir"], "about": "r²SCAN relaxations, from a learned potential's search, with the other methods as single points on those structures, scaled to their own lattices. They're at 0 K, with one guest in a small periodic cell. A guest is kept to its named sort of site, in the bulk too, though it may prefer another. In our tests on 6 cases at interfaces, twice the area moved the lowest segregation energy by 0.04 eV on average (8% of the mean size, and at most 0.11 eV), and the change in the work of separation by 0.07 eV on average (8% of the mean size, and at most 0.18 eV). Harder searches on other potentials found a form over 0.05 eV lower, in the bulk or at the interface, in none of 20 random cases, and on the faces in 4 of 20. None of those tests had a compound wire or SiO2. This sort missed its lab check, of the sign of a guest's effect on adhesion. With the guest in the lowest form that counted on either face, r²SCAN (in some cases r²SCAN+rVV10) had the right sign in 12 of 13 cases where it lowers a measured adhesion, and in 6 of 11 where it raises one (3 of 11 before we found values on oxides' faces unsound, and stopped counting them). With the guest kept on the wire's face those were 9 of 13 and 9 of 11. Most of the measurements are loose, and a bare face can be far more reactive than a real one."}, {"for": ["Mn in place of Ir"], "about": "r²SCAN relaxations, from a learned potential's search, with the other methods as single points on those structures, scaled to their own lattices. They're at 0 K, with one guest in a small periodic cell. A guest is kept to its named sort of site, in the bulk too, though it may prefer another. In our tests on 6 cases at interfaces, twice the area moved the lowest segregation energy by 0.04 eV on average (8% of the mean size, and at most 0.11 eV), and the change in the work of separation by 0.07 eV on average (8% of the mean size, and at most 0.18 eV). Harder searches on other potentials found a form over 0.05 eV lower, in the bulk or at the interface, in none of 20 random cases, and on the faces in 4 of 20. None of those tests had a compound wire or SiO2. This sort missed its lab check, of the sign of a guest's effect on adhesion. With the guest in the lowest form that counted on either face, r²SCAN (in some cases r²SCAN+rVV10) had the right sign in 12 of 13 cases where it lowers a measured adhesion, and in 6 of 11 where it raises one (3 of 11 before we found values on oxides' faces unsound, and stopped counting them). With the guest kept on the wire's face those were 9 of 13 and 9 of 11. Most of the measurements are loose, and a bare face can be far more reactive than a real one."}], "members": [{"member": "Al in place of Ir", "note": "In r²SCAN, on the faces, the cell without the guest is magnetic, which may be an artefact. The clean IrAl parts more easily within itself, so this isn't where the joint would break, and its own atoms may also gain by staying on the other face.", "r²SCAN": -1.15, "PBEsol": -1.15, "RPBE": -0.97}, {"member": "Si in place of Ir", "note": "In r²SCAN, on the faces, the cell without the guest is magnetic, which may be an artefact. The clean IrAl parts more easily within itself, so this isn't where the joint would break, and its own atoms may also gain by staying on the other face.", "r²SCAN": -0.61, "PBEsol": -0.54, "RPBE": -0.39}, {"member": "P in place of Ir", "note": "In r²SCAN, on the faces, the cell without the guest is magnetic, which may be an artefact. The clean IrAl parts more easily within itself, so this isn't where the joint would break, and its own atoms may also gain by staying on the other face.", "r²SCAN": -0.48, "PBEsol": -0.17, "RPBE": -0.33}, {"member": "S in place of Ir", "note": "In r²SCAN, on the faces, the cell without the guest is magnetic, which may be an artefact. The clean IrAl parts more easily within itself, so this isn't where the joint would break, and its own atoms may also gain by staying on the other face.", "r²SCAN": -1.92, "PBEsol": -1.46, "RPBE": -1.78}, {"member": "Cl in place of Ir", "note": "In r²SCAN, on the faces, the cell without the guest is magnetic, which may be an artefact. The clean IrAl parts more easily within itself, so this isn't where the joint would break, and its own atoms may also gain by staying on the other face.", "r²SCAN": -3.46, "PBEsol": -2.89, "RPBE": -3.23}, {"member": "Mn in place of Ir", "r²SCAN": -0.8, "RPBE": -0.39}, {"member": "Cu in place of Ir", "note": "In r²SCAN, on the faces, the cell without the guest is magnetic, which may be an artefact. The clean IrAl parts more easily within itself, so this isn't where the joint would break, and its own atoms may also gain by staying on the other face.", "r²SCAN": -0.58, "PBEsol": -0.61, "RPBE": -0.54}], "agreement": {"margin": 0.05, "all methods": {"on_each_member's_sign": {"agree": 7, "disagree": 0}, "on_each_pair's_order": {"agree": 18, "disagree": 1, "too_close_to_tell": 2}}, "RPBE against r²SCAN": {"on_each_member's_sign": {"agree": 7, "disagree": 0}, "on_each_pair's_order": {"agree": 18, "disagree": 1, "too_close_to_tell": 2}, "mean_difference": 0.196, "mean_absolute_difference_as_percent_of_the_mean_size": 15.2, "mean_absolute_difference_in_changes_between_members_as_percent_of_their_mean_size": 11.2}, "PBEsol against r²SCAN": {"on_each_member's_sign": {"agree": 6, "disagree": 0}, "on_each_pair's_order": {"agree": 14, "disagree": 0, "too_close_to_tell": 1}, "mean_difference": 0.23, "mean_absolute_difference_as_percent_of_the_mean_size": 17.6, "mean_absolute_difference_in_changes_between_members_as_percent_of_their_mean_size": 23.7}}}, {"quantity": "change in the ideal work of separation, in eV for each guest, when the interface is parted into two free faces, with the guest on the face of the other material", "methods_and_checks": [{"for": ["Al in place of Ir", "Si in place of Ir", "P in place of Ir", "S in place of Ir", "Cl in place of Ir", "Cu in place of Ir"], "about": "r²SCAN relaxations, from a learned potential's search, with the other methods as single points on those structures, scaled to their own lattices. They're at 0 K, with one guest in a small periodic cell. A guest is kept to its named sort of site, in the bulk too, though it may prefer another. In our tests on 6 cases at interfaces, twice the area moved the lowest segregation energy by 0.04 eV on average (8% of the mean size, and at most 0.11 eV), and the change in the work of separation by 0.07 eV on average (8% of the mean size, and at most 0.18 eV). Harder searches on other potentials found a form over 0.05 eV lower, in the bulk or at the interface, in none of 20 random cases, and on the faces in 4 of 20. None of those tests had a compound wire or SiO2. This sort missed its lab check, of the sign of a guest's effect on adhesion. With the guest in the lowest form that counted on either face, r²SCAN (in some cases r²SCAN+rVV10) had the right sign in 12 of 13 cases where it lowers a measured adhesion, and in 6 of 11 where it raises one (3 of 11 before we found values on oxides' faces unsound, and stopped counting them). With the guest kept on the wire's face those were 9 of 13 and 9 of 11. Most of the measurements are loose, and a bare face can be far more reactive than a real one."}, {"for": ["Mn in place of Ir"], "about": "r²SCAN relaxations, from a learned potential's search, with the other methods as single points on those structures, scaled to their own lattices. They're at 0 K, with one guest in a small periodic cell. A guest is kept to its named sort of site, in the bulk too, though it may prefer another. In our tests on 6 cases at interfaces, twice the area moved the lowest segregation energy by 0.04 eV on average (8% of the mean size, and at most 0.11 eV), and the change in the work of separation by 0.07 eV on average (8% of the mean size, and at most 0.18 eV). Harder searches on other potentials found a form over 0.05 eV lower, in the bulk or at the interface, in none of 20 random cases, and on the faces in 4 of 20. None of those tests had a compound wire or SiO2. This sort missed its lab check, of the sign of a guest's effect on adhesion. With the guest in the lowest form that counted on either face, r²SCAN (in some cases r²SCAN+rVV10) had the right sign in 12 of 13 cases where it lowers a measured adhesion, and in 6 of 11 where it raises one (3 of 11 before we found values on oxides' faces unsound, and stopped counting them). With the guest kept on the wire's face those were 9 of 13 and 9 of 11. Most of the measurements are loose, and a bare face can be far more reactive than a real one."}], "members": [{"member": "Al in place of Ir", "note": "In r²SCAN, on the faces, the cell without the guest is magnetic, which may be an artefact. The clean IrAl parts more easily within itself, so this isn't where the joint would break, and its own atoms may also gain by staying on the other face.", "r²SCAN": -0.22, "PBEsol": -0.05, "RPBE": -0.17}, {"member": "Si in place of Ir", "note": "In r²SCAN, on the faces, the cell without the guest is magnetic, which may be an artefact. The clean IrAl parts more easily within itself, so this isn't where the joint would break, and its own atoms may also gain by staying on the other face.", "r²SCAN": -1.01, "PBEsol": -0.69, "RPBE": -0.87}, {"member": "P in place of Ir", "note": "In r²SCAN, on the faces, the cell without the guest is magnetic, which may be an artefact. The clean IrAl parts more easily within itself, so this isn't where the joint would break, and its own atoms may also gain by staying on the other face.", "r²SCAN": -2.28, "PBEsol": -1.85, "RPBE": -2.07}, {"member": "S in place of Ir", "note": "In r²SCAN, on the faces, the cell without the guest is magnetic, which may be an artefact. The clean IrAl parts more easily within itself, so this isn't where the joint would break, and its own atoms may also gain by staying on the other face.", "r²SCAN": -3.88, "PBEsol": -3.37, "RPBE": -3.6}, {"member": "Cl in place of Ir", "note": "In r²SCAN, on the faces, the cell without the guest is magnetic, which may be an artefact. The clean IrAl parts more easily within itself, so this isn't where the joint would break, and its own atoms may also gain by staying on the other face.", "r²SCAN": -4.78, "PBEsol": -4.19, "RPBE": -4.37}, {"member": "Mn in place of Ir", "r²SCAN": 0.21, "RPBE": 0.52}, {"member": "Cu in place of Ir", "note": "In r²SCAN, on the faces, the cell without the guest is magnetic, which may be an artefact. The clean IrAl parts more easily within itself, so this isn't where the joint would break, and its own atoms may also gain by staying on the other face.", "r²SCAN": 0.27, "PBEsol": 0.33, "RPBE": 0.04}], "agreement": {"margin": 0.05, "all methods": {"on_each_member's_sign": {"agree": 5, "disagree": 0, "too_close_to_tell": 2}, "on_each_pair's_order": {"agree": 20, "disagree": 1}}, "RPBE against r²SCAN": {"on_each_member's_sign": {"agree": 6, "disagree": 0, "too_close_to_tell": 1}, "on_each_pair's_order": {"agree": 20, "disagree": 1}, "mean_difference": 0.167, "mean_absolute_difference_as_percent_of_the_mean_size": 12.9, "mean_absolute_difference_in_changes_between_members_as_percent_of_their_mean_size": 10.2}, "PBEsol against r²SCAN": {"on_each_member's_sign": {"agree": 5, "disagree": 0, "too_close_to_tell": 1}, "on_each_pair's_order": {"agree": 15, "disagree": 0}, "mean_difference": 0.347, "mean_absolute_difference_as_percent_of_the_mean_size": 16.7, "mean_absolute_difference_in_changes_between_members_as_percent_of_their_mean_size": 10.1}}}]}